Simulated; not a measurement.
{"formula": "Bi2O(SO4)2", "space_group": "P-1", "property": "effective masses", "method": {"name": "r²SCAN without spin–orbit coupling or phonons, as the bare bands' conductivity masses, averaged over each edge's carriers at 300 K", "program": "The DFT code and BoltzTraP2 26.3.1"}, "notes": ["A carrier's mass is the harmonic mean over directions.", "The distance to the next band is the least at one k-point, among the states within 0.1 eV of the edge.", "A density-of-states mass gives the effective density of states at 300 K, and can lie under the conductivity mass where a band isn't parabolic.", "Spin–orbit coupling on its heavy atoms can change the masses markedly.", "Values are capped at 50 mₑ. A heavier mass is only rough, and the interpolation's noise can make it far too light.", "Coordinates of k are in the reciprocal axes of the conventional cell.", "The remaining notes are on the crystal's structure and ground state.", "With spin–orbit coupling a gap in r²SCAN is usually too narrow, so it needn't be nearer the real one than the gap without."], "caution": "Some of these results are doubtful; see the notes after them.", "values": {"electron_mass_mₑ": 2.9, "electron_masses_by_direction_mₑ": {"along a": 1.1, "at 3° from c": 7.7, "normal to the ac plane": "over 50"}, "electron_density_of_states_mass_mₑ": 3.2, "effective_density_of_conduction_states_at_300_K_per_cm3": 1.5e+20, "conduction_bottom_at": "zone-boundary point k = (0.5, 0, 0.5)", "distance_to_the_next_conduction_band_eV": 0.23, "hole_mass_mₑ": 19, "hole_masses_by_direction_mₑ": {"at 8° from the normal to the bc plane": 12, "at 10° from the normal to the ac plane": 20, "at 13° from c": 44}, "hole_density_of_states_mass_mₑ": 10, "effective_density_of_valence_states_at_300_K_per_cm3": 8.2e+20, "valence_top_at": "Γ", "distance_to_the_next_valence_band_eV": 0.0}, "structure": {"cell": {"a": 6.752, "b": 11.268, "c": 14.283, "alpha": 79.68, "beta": 88.19, "gamma": 89.53}, "sites": [["Bi", "2i", 0.1561, 0.0062, 0.3629], ["Bi", "2i", 0.1679, 0.4571, 0.8447], ["Bi", "2i", 0.2242, 0.1359, 0.8696], ["Bi", "2i", 0.2493, 0.3676, 0.6217], ["Bi", "2i", 0.321, 0.2688, 0.0888], ["Bi", "2i", 0.3195, 0.7034, 0.6257], ["S", "2i", 0.1844, 0.8133, 0.8141], ["S", "2i", 0.2005, 0.314, 0.3298], ["S", "2i", 0.2562, 0.6675, 0.401], ["S", "2i", 0.263, 0.9462, 0.1152], ["S", "2i", 0.3176, 0.5728, 0.0793], ["S", "2i", 0.3354, 0.0822, 0.5839], ["O", "2i", 0.0215, 0.7765, 0.8841], ["O", "2i", 0.0411, 0.2915, 0.404], ["O", "2i", 0.0951, 0.5971, 0.3708], ["O", "2i", 0.1068, 0.8897, 0.0689], ["O", "2i", 0.1071, 0.8706, 0.7199], ["O", "2i", 0.1293, 0.3758, 0.2386], ["O", "2i", 0.1633, 0.6255, 0.1334], ["O", "2i", 0.1832, 0.7876, 0.4147], ["O", "2i", 0.1959, 0.0097, 0.5352], ["O", "2i", 0.1947, 0.3043, 0.7694], ["O", "2i", 0.1811, 0.9776, 0.206], ["O", "2i", 0.2153, 0.1269, 0.6594], ["O", "2i", 0.2266, 0.4677, 0.042], ["O", "2i", 0.2326, 0.2783, 0.9486], ["O", "2i", 0.2533, 0.5237, 0.6871], ["O", "2i", 0.2906, 0.1943, 0.3148], ["O", "2i", 0.2959, 0.703, 0.7941], ["O", "2i", 0.3245, 0.06, 0.0509], ["O", "2i", 0.3233, 0.8918, 0.8497], ["O", "2i", 0.327, 0.6018, 0.4952], ["O", "2i", 0.3646, 0.3808, 0.3634], ["O", "2i", 0.3842, 0.6607, 0.9955], ["O", "2i", 0.4159, 0.1832, 0.5157], ["O", "2i", 0.4225, 0.6781, 0.3308], ["O", "2i", 0.4301, 0.8624, 0.135], ["O", "2i", 0.4826, 0.5243, 0.1399], ["O", "2i", 0.4943, 1.0007, 0.6275]], "relaxed_in": "r²SCAN", "starting_structure": "a measured one from the Crystallography Open Database"}, "ground_state": {"method": "r²SCAN", "program": "dft", "energy_above_hull_meV_per_atom": 0, "magnetic_order": "none"}, "notes_on_the_results": {"notes": ["Electrons, whose edge lies at the zone-boundary point k = (0.5, 0, 0.5): 1.11 mₑ along a, 7.66 at 3° from c and 85 normal to the ac plane, with a harmonic mean of 2.87. Their density-of-states mass, with all bands and valleys, is 3.24 mₑ. At the edge's own wavevector, the next band lies 0.34 eV higher. Among the states within 0.1 eV of the edge, that vertical distance falls to about 0.23 eV.", "HSE06 puts the valence top at zone-boundary point k = (0.5, 0, 0.5), so the holes' masses may differ from these.", "The remaining notes are on the crystal's structure and ground state.", "The ground state's band edges weren't searched for again with spin–orbit coupling, so its gap with that may be too wide.", "Without spin–orbit coupling, a wide gap in r²SCAN of an oxide of Bi is typically within about 10% of the measured edge of absorption."], "on_the_method": {"known_error": "We have no test on bands as narrow as its holes', whose masses depend strongly on the functional, and whose real carriers often hop as small polarons."}}, "run_times": {"this_property": ["r²SCAN single point with band energies, 6 runs (78 atoms, 12 k-points): from 20 s (bands at 1 k-point) to 4.9 min (bands at 320 k-points) on 16 vCPUs (AMD EPYC), summing to 17 min.", "BoltzTraP2, band interpolation and Boltzmann transport (78 atoms, 18 bands, 451 irreducible k-points): 4 s on 4 vCPUs (Intel Xeon).", "Together these used 4.7 vCPU-hours."]}}